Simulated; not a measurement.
{"formula": "SrPb2US6", "space_group": "R3", "property": "spin–orbit splittings at the band edges", "method": {"name": "r²SCAN with spin–orbit coupling", "program": "dft", "known_error": "In our tests on 11 semiconductors with no atom heavier than tellurium, r²SCAN's split-off energies were typically 5% under the measured ones (in Carrier and Wei, arXiv:cond-mat/0403409), while its gaps are usually too narrow, and its spin splittings have had only one test against measurement (Sakano et al., arXiv:1205.3005)."}, "notes": ["The bands, and so the gap, were made self-consistent with spin–orbit coupling, with no atom moved.", "Coordinates of k are in the reciprocal axes of the conventional cell.", "The remaining notes are on the crystal's structure and ground state.", "The ground state's two gaps alone don't show whether spin–orbit coupling has inverted the bands.", "Without spin–orbit coupling, the gap in r²SCAN+rVV10 of a compound of Pb, Bi or Po can be far wider than the real one, as it is in PbTe and Bi₂Te₃.", "With spin–orbit coupling a gap in r²SCAN+rVV10 is usually too narrow, unless the bands are inverted, so it needn't be nearer the real one than the gap without."], "caution": "Some of these results are doubtful; see the notes after them.", "values": {"r²SCAN_gap_without_the_coupling_eV": 1.05, "r²SCAN_gap_with_the_coupling_eV": 0.8, "valence_top_at": "near k = (0, 0, 0.5)", "conduction_bottom_at": "near k = (0.28, 0.17, 1.44)", "valence_spin_splitting_meV": 34, "valence_spin_splitting_coefficient_α_eV_Å": 0.11, "conduction_spin_splitting_meV": 74}, "structure": {"cell": {"a": 7.23, "c": 18.391}, "sites": [["Sr", "3a", 0, 0, 0], ["Pb", "3a", 0, 0, 0.2053], ["Pb", "3a", 0, 0, 0.7161], ["U", "3a", 0, 0, 0.5106], ["S", "9b", 0.0037, 0.7241, 0.5982], ["S", "9b", 0.0605, 0.3479, 0.1035]], "relaxed_in": "r²SCAN+rVV10", "starting_structure": "a calculated one from the Alexandria database"}, "ground_state": {"method": "r²SCAN+rVV10", "program": "dft", "energy_above_hull_meV_per_atom": 87, "magnetic_order": "none"}, "notes_on_the_results": {"notes": ["r²SCAN's gap with the coupling, 0.80 eV, is well under HSE06's with spin–orbit coupling, 1.63, which can make the spin splittings many times too large.", "Without the coupling, neither edge is a threefold level that lies clear of the other bands, so no split-off energy is given.", "Spins at the valence edge: the band's two branches lie 34 meV apart. The edge lies 0.171 Å⁻¹ from Γ, where time reversal makes them meet, and 13 meV higher than the band there. Near Γ they part by 2αk, with a linear coefficient α of 0.11 eV Å in every direction. The spins mix Rashba's pattern with a radial one. Their component along any one axis makes up at most 42% of their squared length, with each direction of k weighted by its splitting squared. But the spin–orbit field that splits the branches keeps less to one axis than the spins do, since they follow it more fully along some axes than along others. The field's share, which is the largest α² over the sum of α² along α's three principal axes, is 38%, and counts as the overall share. Rashba's pattern makes up 54% of the spins' squared length, with the same weights.", "Spins at the conduction edge: the band's two branches lie 74 meV apart. The edge is a valley away from the k-points at which time reversal makes them meet, so it has no linear coefficient. Of such points the band comes nearest to the edge at the zone-boundary point k = (0, 0.5, 1), 30 meV higher, near which its branches part by 2αk, with α of 0.21 eV Å roughly along [2 3 −1], 0.14 roughly along [3 2 1], and 0.10 at right angles to both."]}, "run_times": {"this_property": ["r²SCAN single point, 2 runs (10 atoms): 16 s (50 k-points) and 25 s (5×5×5 k-mesh) on 4 vCPUs (Intel Xeon).", "r²SCAN single point with band energies, 2 runs (10 atoms, 50 k-points): 13 s (bands at 16 k-points) and 22 s (bands at 41 k-points) on 4 vCPUs (Intel Xeon).", "r²SCAN+SOC single point with band energies (10 atoms, 50 k-points, with a search for the band edges over many further k-points): 35 s on 16 vCPUs (Intel Xeon).", "Together these used 14 vCPU-minutes."]}}